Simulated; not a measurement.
{"formula": "Ba7RhAu4", "space_group": "Cm", "property": "electric field gradients and quadrupole couplings", "method": {"name": "r²SCAN", "program": "our DFT code", "known_error": "These runs use's own PAW data, which differ from the ground state's."}, "notes": ["The gradients are for atoms at rest. Vzz is the tensor's principal value of largest size. A coupling is the size of eQVzz/h, for the isotope's tabulated quadrupole moment Q (Stone, IAEA, INDC(NDS)-0833, 2021). A site's number counts its element's sites in the structure's order.", "Spin–orbit coupling is left out, which can move the gradients at and beside Au. In our tests it moved some heavy elements' by next to nothing, and Bi's in Bi₂Se₃ by over half."], "caution": "Some of these results are doubtful; see the notes after them.", "structure": {"cell": {"a": 15.367, "b": 4.568, "c": 13.832, "beta": 105.69}, "sites": [["Ba", "2a", 0, 0, 0], ["Ba", "2a", 0.068, 0, 0.5524], ["Ba", "2a", 0.2818, 0, 0.4036], ["Ba", "2a", 0.3794, 0, 0.7225], ["Ba", "2a", 0.5359, 0, 0.2629], ["Ba", "2a", 0.6895, 0, 0.8206], ["Ba", "2a", 0.7537, 0, 0.1298], ["Rh", "2a", 0.1388, 0, 0.1966], ["Au", "2a", 0.0348, 0, 0.7753], ["Au", "2a", 0.3346, 0, 0.9604], ["Au", "2a", 0.7294, 0, 0.5828], ["Au", "2a", 0.9113, 0, 0.3418]], "relaxed_in": "r²SCAN", "starting_structure": "a calculated one from the Alexandria database"}, "values": {"sites": {"Ba1": {"Vzz_1e21_V_per_m2": -2.55, "asymmetry": 0.9, "isotope": "137Ba", "quadrupole_coupling_size_MHz": 14.5, "highest_NQR_line_MHz": 8.19}, "Ba2": {"Vzz_1e21_V_per_m2": -3.19, "asymmetry": 0.1, "isotope": "137Ba", "quadrupole_coupling_size_MHz": 18.2, "highest_NQR_line_MHz": 9.11}, "Ba3": {"Vzz_1e21_V_per_m2": 2.25, "asymmetry": 0.25, "isotope": "137Ba", "quadrupole_coupling_size_MHz": 12.8, "highest_NQR_line_MHz": 6.49}, "Ba4": {"Vzz_1e21_V_per_m2": 4.84, "asymmetry": 0.36, "isotope": "137Ba", "quadrupole_coupling_size_MHz": 27.6, "highest_NQR_line_MHz": 14.1}, "Ba5": {"Vzz_1e21_V_per_m2": 8.48, "asymmetry": 0.16, "isotope": "137Ba", "quadrupole_coupling_size_MHz": 48.4, "highest_NQR_line_MHz": 24.3}, "Ba6": {"Vzz_1e21_V_per_m2": 5.54, "asymmetry": 0.12, "isotope": "137Ba", "quadrupole_coupling_size_MHz": 31.6, "highest_NQR_line_MHz": 15.8}, "Ba7": {"Vzz_1e21_V_per_m2": 4.79, "asymmetry": 0.68, "isotope": "137Ba", "quadrupole_coupling_size_MHz": 27.3, "highest_NQR_line_MHz": 14.7}, "Rh": {"Vzz_1e21_V_per_m2": -2.72, "asymmetry": 0.96}, "Au1": {"Vzz_1e21_V_per_m2": -5.54, "asymmetry": 0.87, "Vzz_axis": "along c (towards a neighbouring Ba)", "isotope": "197Au", "quadrupole_coupling_size_MHz": 73.3, "highest_NQR_line_MHz": 41.0}, "Au2": {"Vzz_1e21_V_per_m2": -7.93, "asymmetry": 0.7, "Vzz_axis": "along c (towards a neighbouring Ba)", "isotope": "197Au", "quadrupole_coupling_size_MHz": 105, "highest_NQR_line_MHz": 56.6}, "Au3": {"Vzz_1e21_V_per_m2": -10.4, "asymmetry": 0.7, "Vzz_axis": "at 87° to its shortest bond (to Ba)", "isotope": "197Au", "quadrupole_coupling_size_MHz": 137, "highest_NQR_line_MHz": 73.9}, "Au4": {"Vzz_1e21_V_per_m2": 5.92, "asymmetry": 0.15, "Vzz_axis": "at 38° to its shortest bond (to Ba)", "isotope": "197Au", "quadrupole_coupling_size_MHz": 78.4, "highest_NQR_line_MHz": 39.3}}}, "ground_state": {"method": "r²SCAN", "program": "our DFT code", "energy_above_hull_meV_per_atom": 30, "magnetic_order": "none"}, "repeats": [{"of": "a calculation of field gradients", "report": ["Electric field gradients at Au, by VASP in r²SCAN, for the crystal at rest. Vzz is the tensor's principal value of largest size, in 10²¹ V/m², and η its asymmetry. C_Q is the size of eQVzz/h, for ¹⁹⁷Au, which has spin 3/2 and Q = +547 mb. Every atom is held where it was in our DFT code's calculation of the field gradients.", "Au1: Vzz = −5.48 along c (towards a neighbouring Ba) and η = 0.84, so ¹⁹⁷Au has C_Q = 72.5 MHz and its NQR line at 40.3 MHz.", "Au2: Vzz = −7.66 along c and η = 0.70, so ¹⁹⁷Au has C_Q = 101 MHz and its NQR line at 54.7 MHz.", "Au3: Vzz = −10.2 at 87° to its shortest bond (to Ba) and η = 0.66, so ¹⁹⁷Au has C_Q = 135 MHz and its NQR line at 72.3 MHz.", "Au4: Vzz = +5.20 at 40° to its shortest bond (to Ba) and η = 0.12, so ¹⁹⁷Au has C_Q = 68.8 MHz and its NQR line at 34.5 MHz.", "Of these sites Au3 counts, since its gradient is the largest.", "Vzz at other sites: Ba1 −2.41, Ba2 −3.06, Ba3 +2.44, Ba4 +4.68, Ba5 +7.95, Ba6 +5.36, Ba7 +4.39, Rh −2.50 (with η = 0.93, so of unsure sign).", "Spin–orbit coupling is left out, which can move the gradients at and beside Au.", "The number of sites follows from the structure, which the repeat holds, so it isn't checked.", "In our repeats of about 150 crystals, VASP's gradients of over 10²¹ V/m² at Os to Hg differed in size from those of our DFT code by a median 19%, and were the larger four times in five."]}], "notes_on_the_results": {"notes": ["By Löwdin's projections in our DFT code, Au2's d orbitals hold 9.74 electrons, and dxy + dx²−y² − (dxz + dyz)/2 − dz² is −0.01, with z along the axis of Vzz; Au3's d orbitals hold 9.72 electrons, and dxy + dx²−y² − (dxz + dyz)/2 − dz² is −0.01, with z along the axis of Vzz; Au4's d orbitals hold 9.72 electrons, and dxy + dx²−y² − (dxz + dyz)/2 − dz² is +0.02, with z along the axis of Vzz. These counts move charge from anions to cations, so they compare only between sites with like neighbours, and to about 0.03 electron. A positive imbalance makes Vzz more positive, but uneven p orbitals, which aren't counted, often outweigh it.", "The gradient at Au1, Au2, Au3 and Au4 is less sure than the known error says. Those of linear gold(I) were 11 to 38% too small, and those of square-planar gold(III) up to 1.9 mm/s off, most of all where the measured one is near zero.", "At Ba1, Ba2, Ba3, Ba4, Ba5, Ba6, Ba7 and Rh, a coarser mesh of k-points may change the gradient by up to a quarter, or by 0.04 × 10²¹ V/m² where it is small.", "Where the asymmetry is near 1, Vzz's sign and axis say little."]}, "run_times": {"this_property": ["Our DFT code, r²SCAN single point with electric field gradients (12 atoms, 540 k-points): 52 s on 16 vCPUs (Intel Xeon).", "Our DFT code, r²SCAN single point with electric field gradients on a coarser k-mesh as a check (12 atoms, 225 k-points): 1.8 min on 4 vCPUs (Intel Xeon).", "Our DFT code, r²SCAN single point (12 atoms, 225 k-points): 43 s on 16 vCPUs (AMD EPYC).", "Together these used 32 vCPU-minutes."]}}